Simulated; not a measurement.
{"formula": "V12Zn3Si", "space_group": "Pmmm", "property": "electric field gradients and quadrupole couplings", "method": {"name": "r²SCAN", "program": "dft", "known_error": "In our tests on 74 crystals, none a known magnet or with a U, 83 quadrupole couplings lay typically 10% from the measured ones, but small ones can be far off, and in four salts with nearly degenerate d orbitals Fe's Mössbauer splittings were mostly 1.6 to 3 times too large."}, "notes": ["The gradients are for atoms at rest. Vzz is the tensor's principal value of largest size. A coupling is the size of eQVzz/h, for the isotope's tabulated quadrupole moment Q (Stone, IAEA, INDC(NDS)-0833, 2021). A site's number counts its element's sites in the structure's order.", "The gradients are those of the magnetic state, whose order, uneven filling of the orbitals or slight distortion can give a site a gradient or an asymmetry that the structure's symmetry forbids. Where it makes a site's atoms differ, the largest is given. An NQR line leaves out the hyperfine field of that order, which would split it.", "The remaining notes are on the crystal's structure and ground state.", "r²SCAN can give a metal moments that are too large, or that the real one lacks, and can choose the wrong order."], "caution": "Some of these results are doubtful; see the notes after them.", "values": {"sites": {"V1": {"Vzz_1e21_V_per_m2": 2.84, "asymmetry": 0.5, "Vzz_axis": "along b (towards a neighbouring V)", "isotope": "51V", "quadrupole_coupling_size_MHz": 3.57, "highest_NQR_line_MHz": 0.745}, "V2": {"Vzz_1e21_V_per_m2": 2.33, "asymmetry": 0.46, "Vzz_axis": "along b (towards a neighbouring V)", "isotope": "51V", "quadrupole_coupling_size_MHz": 2.92, "highest_NQR_line_MHz": 0.613}, "V3": {"Vzz_1e21_V_per_m2": 2.56, "asymmetry": 0.37, "Vzz_axis": "along c (towards a neighbouring V)", "isotope": "51V", "quadrupole_coupling_size_MHz": 3.22, "highest_NQR_line_MHz": 0.679}, "V4": {"Vzz_1e21_V_per_m2": 2.22, "asymmetry": 0.26, "Vzz_axis": "along c (towards a neighbouring V)", "isotope": "51V", "quadrupole_coupling_size_MHz": 2.8, "highest_NQR_line_MHz": 0.595}, "V5": {"Vzz_1e21_V_per_m2": 2.75, "asymmetry": 0.09, "Vzz_axis": "towards a neighbouring V", "isotope": "51V", "quadrupole_coupling_size_MHz": 3.46, "highest_NQR_line_MHz": 0.74}, "Zn1": {"Vzz_1e21_V_per_m2": -0.67, "asymmetry": 0.83, "isotope": "67Zn", "quadrupole_coupling_size_MHz": 1.98, "highest_NQR_line_MHz": 0.539}, "Zn2": {"Vzz_1e21_V_per_m2": -0.38, "asymmetry": 0.63, "isotope": "67Zn", "quadrupole_coupling_size_MHz": 1.12, "highest_NQR_line_MHz": 0.314}, "Si": {"Vzz_1e21_V_per_m2": 0.77, "asymmetry": 0.97}}}, "structure": {"cell": {"a": 4.744, "b": 4.759, "c": 9.483}, "sites": [["V", "2m", 0, 0.2492, 0], ["V", "2n", 0, 0.2567, 0.5], ["V", "2s", 0.5, 0, 0.1229], ["V", "2s", 0.5, 0, 0.3741], ["V", "4x", 0.2512, 0.5, 0.2562], ["Zn", "1f", 0.5, 0.5, 0], ["Zn", "2q", 0, 0, 0.2512], ["Si", "1h", 0.5, 0.5, 0.5]], "relaxed_in": "r²SCAN", "starting_structure": "a calculated one from the Alexandria database"}, "ground_state": {"method": "r²SCAN", "program": "dft", "energy_above_hull_meV_per_atom": 36, "magnetic_order": "antiferromagnetic"}, "notes_on_the_results": {"notes": ["By Löwdin's projections, V1's d orbitals hold 4.10 electrons, and dxy + dx²−y² − (dxz + dyz)/2 − dz² is −0.22, with z along the axis of Vzz; V3's d orbitals hold 4.11 electrons, and dxy + dx²−y² − (dxz + dyz)/2 − dz² is −0.30, with z along the axis of Vzz; V5's d orbitals hold 4.09 electrons, and dxy + dx²−y² − (dxz + dyz)/2 − dz² is −0.21, with z along the axis of Vzz. These counts move charge from anions to cations, so they compare only between sites with like neighbours, and to about 0.03 electron. A positive imbalance makes Vzz more positive, but uneven p orbitals, which aren't counted, often outweigh it.", "At Zn1, Zn2 and Si, a coarser mesh of k-points may change the gradient by up to a quarter, or by 0.04 × 10²¹ V/m² where it is small.", "Where the asymmetry is near 1, Vzz's sign and axis say little.", "The remaining notes are on the crystal's structure and ground state.", "In its magnetic order, a distortion shifts atoms by up to 0.02 Å, which is averaged out in the structure that is given."]}, "run_times": {"this_property": ["r²SCAN single point with electric field gradients, 2 runs (32 atoms, spin-polarised): 4.2 min (108 k-points) and 8.4 min (224 k-points) on 16 vCPUs (Intel Xeon).", "r²SCAN single point (32 atoms, 224 k-points, spin-polarised): 9.4 min on 16 vCPUs (Intel Xeon).", "Together these used 5.9 vCPU-hours."]}}